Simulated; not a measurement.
{"material": "amorphous Zr₀.₉La₀.₁O₁.₉₅ on 4H-SiC", "family": "amorphous insulators on GaN and silicon carbide", "design": {"channel": "4H-SiC", "host": "Zr", "guest": "La", "share": 0.1, "nitrogen": 0}, "what": "one cell of amorphous Zr₀.₉La₀.₁O₁.₉₅", "formula": "La4Zr31O68", "method": "Quenched from the melt with the learned potential PET-MAD, which also gave the vibrations, and relaxed with its cell in r²SCAN (our DFT code). The gap with vibrations is from one snapshot, so its difference from the gap at rest is noisy. A gap is at Γ. It passes over one filled level for every 20 anions, and up to as many empty ones that are spread over fewer than ten atoms. The optical permittivity is from r²SCAN in VASP.", "check_against_measurements": {"summary": "Barriers for holes were compared with 18 photoemission values from three groups, mostly of simple oxides on GaN. A change of insulator within one group's values was 0.63 eV off, against 1.03 eV for predicting no change, but among the metal oxides alone it was hardly better than predicting no change. Barriers for electrons failed the same check (1.6 eV off, no better than no change), and oxynitrides, the interface's own dipole and the other properties are unchecked.", "properties": {"barrier for holes": {"bar": "missed, with an error in a change of 0.63 eV, where 0.5 was allowed and predicting no change gives 1.03", "least_change_taken_as_resolved": "0.65 eV"}}, "failed": {"barrier for electrons": "an error in a change of 1.63 eV, against a bar of 0.50 and 1.60 for predicting no change"}}, "known_limit": "Against 12 measured cases on GaN and SiC, ten of this method's conduction edges were within about 0.8 eV, as often high as low. MgO's was about 3 eV too low, and that of an oxide of Al and Ti 1.5 eV too high. So a change in the barrier for electrons between insulators was no better than predicting none.", "caveats": ["By our own rule, a cell is partly crystallised if its cations' strongest Bragg peak is over half a perfect crystal's. Glassy ones have 0.15 to 0.4 of it, and some lie between.", "The hybrid's gaps of these glasses can miss those of real films by about 2 eV either way. Silica's is 9.9 eV against a measured 8.9 (Afanas'ev and Stesmans, 2000), and MgO's barriers on GaN are 2.3 eV for holes and 0.1 for electrons, against a measured 1.2 and 2.8 (Supardan and colleagues, 2019)."], "quench_ps": 14.4, "partly_crystallised": false, "density_g_cm3": 5.523, "optical_permittivity_zz": 4.613, "gap_ev": {"r2scan": 4.284, "hse06": 5.364, "dielectric_dependent_pbe0": 5.816, "dielectric_dependent_pbe0_with_vibrations": 5.243}, "cations": {"La": {"anions_around": 7.5, "median_bond_angstrom": 2.478}, "Zr": {"anions_around": 6.516, "median_bond_angstrom": 2.131}}, "largest_force_left_ev_angstrom": 0.055, "structure_from_learned_potential": {"lattice_angstrom": [[11.12, 0.0, 0.0], [0.0, 11.12, 0.0], [0.0, 0.0, 11.12]], "sites_fractional": [["La", 0.8181, 0.1646, 0.1903], ["O", 0.1934, 0.053, 0.4895], ["Zr", 0.6404, 0.2902, 0.9486], ["Zr", 0.4918, 0.6499, 0.3715], ["Zr", 0.6633, 0.8124, 0.6538], ["Zr", 0.1416, 0.428, 0.5782], ["O", 0.9906, 0.9335, 0.1907], ["O", 0.2917, 0.9216, 0.0067], ["O", 0.7045, 0.9951, 0.2505], ["O", 0.6771, 0.1649, 0.4454], ["O", 0.5345, 0.4927, 0.6614], ["O", 0.0286, 0.8601, 0.4402], ["Zr", 0.1565, 0.722, 0.4572], ["O", 0.5584, 0.7987, 0.3027], ["Zr", 0.6237, 0.998, 0.4128], ["O", 0.8225, 0.843, 0.0369], ["O", 0.1515, 0.5424, 0.4248], ["Zr", 0.8697, 0.7482, 0.455], ["O", 0.4271, 0.728, 0.0114], ["Zr", 0.4214, 0.3528, 0.6448], ["La", 0.8303, 0.9928, 0.8642], ["Zr", 0.6411, 0.3462, 0.4102], ["O", 0.5489, 0.2616, 0.7873], ["O", 0.0865, 0.6946, 0.2527], ["O", 0.8174, 0.3582, 0.3039], ["O", 0.7468, 0.8775, 0.4936], ["Zr", 0.7194, 0.5092, 0.6798], ["O", 0.5564, 0.9169, 0.0665], ["O", 0.8778, 0.5777, 0.4182], ["O", 0.0846, 0.8183, 0.0147], ["O", 0.8923, 0.2898, 0.8236], ["Zr", 0.5658, 0.0864, 0.7063], ["O", 0.4691, 0.3362, 0.4523], ["O", 0.017, 0.6832, 0.583], ["Zr", 0.0544, 0.2169, 0.8469], ["Zr", 0.2223, 0.4678, 0.8903], ["O", 0.4404, 0.0452, 0.8396], ["O", 0.2118, 0.0068, 0.2314], ["O", 0.0005, 0.0901, 0.7006], ["Zr", 0.3356, 0.1657, 0.4391], ["Zr", 0.9537, 0.7317, 0.1217], ["O", 0.8887, 0.5505, 0.1672], ["Zr", 0.0562, 0.0137, 0.3411], ["O", 0.096, 0.8575, 0.7753], ["O", 0.9945, 0.0838, 0.9608], ["Zr", 0.1177, 0.993, 0.0686], ["O", 0.1545, 0.6249, 0.8134], ["O", 0.5535, 0.9492, 0.5833], ["O", 0.2152, 0.6043, 0.0414], ["O", 0.434, 0.1638, 0.5975], ["Zr", 0.2268, 0.5807, 0.2189], ["Zr", 0.3562, 0.187, 0.9074], ["O", 0.2695, 0.7566, 0.5813], ["O", 0.3067, 0.5072, 0.6264], ["O", 0.1135, 0.4368, 0.221], ["O", 0.724, 0.141, 0.9886], ["O", 0.6957, 0.4753, 0.8649], ["Zr", 0.981, 0.7015, 0.7629], ["O", 0.7367, 0.3737, 0.5662], ["O", 0.4508, 0.0435, 0.3609], ["O", 0.3258, 0.3318, 0.8085], ["Zr", 0.44, 0.3482, 0.1743], ["Zr", 0.2346, 0.7535, 0.9283], ["O", 0.2054, 0.1608, 0.0065], ["O", 0.0654, 0.3666, 0.9797], ["O", 0.5698, 0.705, 0.7954], ["O", 0.3997, 0.5145, 0.2522], ["O", 0.7885, 0.3657, 0.0494], ["O", 0.8367, 0.8151, 0.7384], ["Zr", 0.6944, 0.8327, 0.1598], ["O", 0.2139, 0.1148, 0.7802], ["Zr", 0.1485, 0.9948, 0.6739], ["La", 0.8691, 0.2014, 0.5685], ["O", 0.4841, 0.2205, 0.0329], ["Zr", 0.8955, 0.4553, 0.9197], ["O", 0.6103, 0.3069, 0.2294], ["Zr", 0.9664, 0.4598, 0.3361], ["O", 0.3161, 0.7202, 0.3257], ["O", 0.3045, 0.2525, 0.2641], ["O", 0.2525, 0.2971, 0.5451], ["Zr", 0.7184, 0.4892, 0.1744], ["O", 0.1102, 0.3841, 0.7535], ["O", 0.0059, 0.3537, 0.4839], ["Zr", 0.5408, 0.5962, 0.9486], ["O", 0.7415, 0.1031, 0.6998], ["O", 0.915, 0.1031, 0.391], ["O", 0.7438, 0.6604, 0.5868], ["O", 0.6297, 0.9272, 0.8039], ["O", 0.6566, 0.6492, 0.095], ["O", 0.8305, 0.7655, 0.2716], ["O", 0.9437, 0.6322, 0.9475], ["La", 0.3885, 0.9041, 0.2032], ["O", 0.3509, 0.8052, 0.7935], ["O", 0.384, 0.5584, 0.857], ["Zr", 0.484, 0.8786, 0.9051], ["O", 0.8937, 0.5311, 0.7464], ["O", 0.0383, 0.1689, 0.1977], ["O", 0.6283, 0.5276, 0.3406], ["Zr", 0.1601, 0.283, 0.1403], ["O", 0.5568, 0.4421, 0.0506], ["O", 0.5083, 0.7027, 0.5425], ["Zr", 0.3958, 0.6572, 0.6827], ["O", 0.3014, 0.3784, 0.0482]]}, "structure_after_r2scan": {"lattice_angstrom": [[11.253, 0.218, 0.257], [0.218, 11.056, 0.129], [0.257, 0.129, 10.817]], "sites_fractional": [["La", 0.8248, 0.1533, 0.1785], ["O", 0.1847, 0.0657, 0.509], ["Zr", 0.6378, 0.2638, 0.9401], ["Zr", 0.4894, 0.6424, 0.3531], ["Zr", 0.6876, 0.8108, 0.6536], ["Zr", 0.1458, 0.4701, 0.5727], ["O", 0.9692, 0.9905, 0.2162], ["O", 0.2881, 0.9328, 0.0212], ["O", 0.6981, 0.9871, 0.2436], ["O", 0.6557, 0.1522, 0.4984], ["O", 0.559, 0.417, 0.5889], ["O", 0.0184, 0.8617, 0.4451], ["Zr", 0.1657, 0.7415, 0.4254], ["O", 0.5604, 0.8006, 0.3015], ["Zr", 0.6222, 0.9929, 0.4153], ["O", 0.8317, 0.8202, 0.0288], ["O", 0.2027, 0.5607, 0.4128], ["Zr", 0.8798, 0.73, 0.4357], ["O", 0.4104, 0.7165, 0.9684], ["Zr", 0.4017, 0.3658, 0.6731], ["La", 0.8546, 0.9734, 0.8737], ["Zr", 0.6382, 0.335, 0.4176], ["O", 0.4975, 0.2629, 0.8112], ["O", 0.0831, 0.704, 0.2547], ["O", 0.8035, 0.3499, 0.2895], ["O", 0.7539, 0.8708, 0.4813], ["Zr", 0.7153, 0.4987, 0.6564], ["O", 0.5539, 0.8932, 0.0535], ["O", 0.909, 0.5599, 0.3918], ["O", 0.0714, 0.8402, 0.0325], ["O", 0.9394, 0.3009, 0.8075], ["Zr", 0.5714, 0.1035, 0.6922], ["O", 0.4614, 0.3071, 0.3919], ["O", 0.0449, 0.6547, 0.5642], ["Zr", 0.0831, 0.2027, 0.8601], ["Zr", 0.2152, 0.4907, 0.8975], ["O", 0.4624, 0.0403, 0.8366], ["O", 0.1961, 0.9962, 0.2582], ["O", 0.0178, 0.0776, 0.7275], ["Zr", 0.331, 0.1804, 0.45], ["Zr", 0.9609, 0.7033, 0.1128], ["O", 0.8731, 0.5377, 0.1054], ["Zr", 0.0428, 0.0349, 0.3764], ["O", 0.0853, 0.8475, 0.79], ["O", 0.9885, 0.1011, 0.987], ["Zr", 0.1125, 0.0008, 0.0953], ["O", 0.2155, 0.6561, 0.7985], ["O", 0.5604, 0.9422, 0.5962], ["O", 0.1983, 0.6265, 0.0392], ["O", 0.4284, 0.1808, 0.6094], ["Zr", 0.2334, 0.5693, 0.2146], ["Zr", 0.3586, 0.1712, 0.9112], ["O", 0.2521, 0.8066, 0.5705], ["O", 0.3131, 0.5265, 0.6265], ["O", 0.0953, 0.4522, 0.2362], ["O", 0.7229, 0.1171, 0.9996], ["O", 0.6485, 0.4611, 0.831], ["Zr", 0.0008, 0.6833, 0.749], ["O", 0.7815, 0.3797, 0.534], ["O", 0.4484, 0.0435, 0.3778], ["O", 0.26, 0.3132, 0.8263], ["Zr", 0.4441, 0.3325, 0.1977], ["Zr", 0.2239, 0.7834, 0.9328], ["O", 0.2005, 0.1633, 0.0256], ["O", 0.0738, 0.3719, 0.9829], ["O", 0.5538, 0.7117, 0.7683], ["O", 0.4046, 0.5144, 0.2501], ["O", 0.7823, 0.3528, 0.0145], ["O", 0.8597, 0.8044, 0.7151], ["Zr", 0.6902, 0.8198, 0.1522], ["O", 0.2287, 0.0852, 0.8002], ["Zr", 0.1779, 0.9673, 0.6818], ["La", 0.8813, 0.2088, 0.6196], ["O", 0.4669, 0.2035, 0.0508], ["Zr", 0.9152, 0.4543, 0.9166], ["O", 0.6214, 0.2869, 0.2249], ["Zr", 0.957, 0.396, 0.3554], ["O", 0.3201, 0.7338, 0.2985], ["O", 0.2902, 0.241, 0.268], ["O", 0.2606, 0.3214, 0.5589], ["Zr", 0.7098, 0.4699, 0.1574], ["O", 0.0891, 0.486, 0.7554], ["O", 0.0281, 0.3504, 0.5161], ["Zr", 0.5307, 0.5704, 0.9354], ["O", 0.7137, 0.1783, 0.763], ["O", 0.8987, 0.1226, 0.4314], ["O", 0.7422, 0.6529, 0.5622], ["O", 0.6619, 0.9252, 0.8028], ["O", 0.6382, 0.639, 0.0859], ["O", 0.8318, 0.7476, 0.258], ["O", 0.9964, 0.6264, 0.9309], ["La", 0.3933, 0.9263, 0.2102], ["O", 0.335, 0.8547, 0.7802], ["O", 0.3978, 0.5016, 0.8397], ["Zr", 0.496, 0.8667, 0.885], ["O", 0.8597, 0.5476, 0.7593], ["O", 0.0295, 0.2223, 0.2531], ["O", 0.6262, 0.5136, 0.3324], ["Zr", 0.1586, 0.2984, 0.1502], ["O", 0.5547, 0.4238, 0.0524], ["O", 0.4782, 0.6785, 0.5271], ["Zr", 0.3678, 0.6942, 0.6761], ["O", 0.2907, 0.4136, 0.0831]]}, "run_times": ["r²SCAN and HSE06 on the channel's crystal in our DFT code (8 atoms): 8 s on 16 vCPUs (Intel Xeon).", "melt, quench and vibrations of the glass with PET-MAD, 6 runs (103 atoms): 1,222 to 3,414 s each on 4 vCPUs (AMD EPYC, Intel Xeon).", "r²SCAN relaxation of the glass in our DFT code, 6 runs (103 atoms): 112 to 885 s each on 16 vCPUs (AMD EPYC, Intel Xeon).", "levels of the glass in our DFT code, once with HSE06 and twice with dielectric-dependent PBE0, 6 runs (103 atoms): 249 to 346 s each on 16 vCPUs (AMD EPYC, Intel Xeon).", "melt and quench of the insulator on the channel with PET-MAD, 10 runs (283 atoms): 1,343 to 1,985 s each on 16 vCPUs (AMD EPYC).", "r²SCAN relaxation of the stack in our DFT code, 10 runs (379 atoms): 257 to 617 s each on 16 vCPUs (Intel Xeon)."]}